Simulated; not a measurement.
{"formula": "Pd4Pt2Zn", "space_group": "C2/m", "property": "electric field gradients and quadrupole couplings", "method": {"name": "r²SCAN", "program": "our DFT code", "known_error": "These runs use's own PAW data, which differ from the ground state's."}, "notes": ["The gradients are for atoms at rest. Vzz is the tensor's principal value of largest size. A coupling is the size of eQVzz/h, for the isotope's tabulated quadrupole moment Q (Stone, IAEA, INDC(NDS)-0833, 2021). A site's number counts its element's sites in the structure's order.", "Spin–orbit coupling is left out, which can move the gradients at and beside Pt. In our tests it moved some heavy elements' by next to nothing, and Bi's in Bi₂Se₃ by over half.", "We haven't compared a gradient at Pt with measurement, so the known error doesn't cover it."], "caution": "Some of these results are doubtful; see the notes after them.", "values": {"sites": {"Pd1": {"Vzz_1e21_V_per_m2": 0.82, "asymmetry": 0.38, "isotope": "105Pd", "quadrupole_coupling_size_MHz": 13.0, "highest_NQR_line_MHz": 3.8}, "Pd2": {"Vzz_1e21_V_per_m2": -1.22, "asymmetry": 0.93, "isotope": "105Pd", "quadrupole_coupling_size_MHz": 19.5, "highest_NQR_line_MHz": 5.22}, "Pt": {"Vzz_1e21_V_per_m2": -3.25, "asymmetry": 0.0, "Vzz_axis": "along c"}, "Zn": {"Vzz_1e21_V_per_m2": -0.66, "asymmetry": 0.18, "isotope": "67Zn", "quadrupole_coupling_size_MHz": 1.94, "highest_NQR_line_MHz": 0.579}}}, "structure": {"cell": {"a": 8.675, "b": 3.876, "c": 6.219, "beta": 98.81}, "sites": [["Pd", "4i", 0.2863, 0, 0.8615], ["Pd", "4i", 0.4312, 0, 0.2829], ["Pt", "4i", 0.1433, 0, 0.4252], ["Zn", "2a", 0, 0, 0]], "relaxed_in": "r²SCAN", "starting_structure": "a guess, made by putting other elements into another crystal's structure, and relaxing or resizing it with learned potentials"}, "ground_state": {"method": "r²SCAN", "program": "our DFT code", "energy_above_hull_meV_per_atom": 9, "magnetic_order": "none"}, "notes_on_the_results": {"notes": ["By Löwdin's projections in our DFT code, Pt's d orbitals hold 9.01 electrons, and dxy + dx²−y² − (dxz + dyz)/2 − dz² is −0.12, with z along the axis of Vzz. These counts move charge from anions to cations, so they compare only between sites with like neighbours, and to about 0.03 electron. A positive imbalance makes Vzz more positive, but uneven p orbitals, which aren't counted, often outweigh it.", "The gradient at Pd1, Pd2 and Pt is what is left of large parts that cancel. In our repeats of gradients over 0.3 × 10²¹ V/m² that passed our other checks, our DFT code's and VASP's sizes differed by over a quarter at 3 of 36 sites of Pd.", "At Pd1, Pd2 and Zn, a coarser mesh of k-points may change the gradient by up to a quarter, or by 0.04 × 10²¹ V/m² where it is small.", "Where the asymmetry is near 1, Vzz's sign and axis say little."]}, "run_times": {"this_property": ["Our DFT code, r²SCAN single point with electric field gradients (7 atoms, 4,032 k-points): 60 s on 16 vCPUs (Intel Xeon).", "Our DFT code, r²SCAN single point with electric field gradients on a coarser k-mesh as a check (7 atoms, 1,920 k-points): 55 s on 4 vCPUs (Intel Xeon).", "Our DFT code, r²SCAN single point (7 atoms, 864 k-points): 55 s on 4 vCPUs (AMD EPYC).", "Together these used 23 vCPU-minutes."]}}